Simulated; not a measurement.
{"formula": "YbMnRhGe2", "space_group": "I-4m2", "property": "relaxed structure and formation energy", "method": {"name": "r²SCAN", "program": "dft", "known_error": "On magnetic metals in our tests, it missed measured formation enthalpies by 0.08 eV per atom and volumes by 2% on average. Its competing phases and elements may have used any of our builds. Put on one zero, their energies agreed within 0.13 meV per atom in nine of ten, but about one magnetic run in fifty ended in another state."}, "notes": ["A learned potential took the relaxation's first steps, and DFT finished it. No distortion of lower symmetry was looked for, except any that an order of spins or orbitals brings, so the crystal may be unstable against one.", "The hull is built from a list of measured and predicted phases of these elements, in the same method. Most of those were relaxed by a learned potential and then loosely by DFT, which in a few left the potential's cell as it was.", "In our tests the cohesive energies of 22 transition metals missed by 0.4 eV per atom on average, and a compound carries its elements' errors in proportion.", "The states at the Fermi level are averaged over about 0.1 eV.", "The formation energy is relative to fcc Yb, antiferromagnetic δ-Mn (lower in r²SCAN than its usual form), fcc Rh and diamond Ge.", "Our list of phases has no other structure of this formula, so none was compared.", "r²SCAN binds trivalent Yb too weakly, by about 0.6 eV for each Yb atom beyond its usual error, and divalent YbCl₂ by 0.4, in our tests against measurement. It also puts Yb's filled 4f levels too high, which narrows the gap of a compound of divalent Yb or closes it.", "r²SCAN can give a metal moments that are too large, or that the real one lacks, and can choose the wrong order."], "structure": {"cell": {"a": 4.029, "c": 10.807}, "sites": [["Yb", "2a", 0, 0, 0], ["Mn", "2c", 0, 0.5, 0.25], ["Rh", "2d", 0, 0.5, 0.75], ["Ge", "4e", 0, 0, 0.3842]], "relaxed_in": "r²SCAN", "before_relaxation": {"source": "a calculated one from the Open Quantum Materials Database", "space_group": "I-4m2", "cell": {"a": 4.038, "c": 10.793}, "sites": [["Yb", "2a", 0, 0, 0], ["Mn", "2c", 0, 0.5, 0.25], ["Rh", "2d", 0, 0.5, 0.75], ["Ge", "4e", 0, 0, 0.381]]}}, "values": {"formation_energy_eV_per_atom": -0.72, "energy_above_hull_meV_per_atom": 9, "cohesive_energy_eV_per_atom": 4.41, "band_gap_eV": 0.0, "states_at_fermi_level_per_eV_per_atom": 1.01, "unenhanced_sommerfeld_coefficient_mJ_per_K2_per_mol_of_atoms": 2.38, "density_g_per_cm3": 9.02, "volume_Å3_per_atom": 17.54, "magnetic_order": "antiferromagnetic", "kind_of_order_is_decided_in_this_method": true, "net_moment_μB_per_formula_unit": 0.0, "formation_energy_with_spin_orbit_eV_per_atom": -0.729, "band_gap_with_spin_orbit_eV": 0.0, "states_at_fermi_level_with_spin_orbit_per_eV_per_atom": null, "dimensions_of_bonding": 3, "is_polar": false, "nearest_neighbours_Å": {"Mn–Ge": 2.48, "Rh–Ge": 2.48, "Yb–Ge": 3.11}, "neighbours": {"Yb": "8 Ge at 3.11 Å, 4 Mn at 3.37 Å and 4 Rh at 3.37 Å", "Mn": "4 Ge at 2.48 Å, 4 Rh at 2.85 Å and 4 Yb at 3.37 Å", "Rh": "4 Ge at 2.48 Å, 4 Mn at 2.85 Å and 4 Yb at 3.37 Å", "Ge": "2 Mn at 2.48 Å, 2 Rh at 2.48 Å, 1 Ge at 2.50 Å and 4 Yb at 3.11 Å"}, "lowest_mixture_of_other_formulas": [{"formula": "YbMn2Ge2", "space_group": "I4/mmm", "share_of_atoms": 0.5, "formation_energy_eV_per_atom": -0.552, "structure_is_from": "the Materials Project"}, {"formula": "YbRh2Ge2", "space_group": "I4/mmm", "share_of_atoms": 0.5, "formation_energy_eV_per_atom": -0.907, "structure_is_from": "the Materials Project"}], "energy_above_that_mixture_meV_per_atom": 9}, "notes_on_the_results": {"notes": ["The values with spin–orbit coupling rest on a further run, with no atom moved and the spins started along c. All the others leave it out. The states vary steeply with energy near the Fermi level, so their average can be far from the density at that level itself."]}, "run_times": {"relaxation_and_ground_state": ["The learned potential PET-OMat, first guess at the structure, which DFT may not use (5 atoms): 10 s on 4 vCPUs (AMD EPYC).", "r²SCAN single point, 7 runs (spin-polarised): from 10 s (5 atoms, 128 k-points) to 35 s (10 atoms, 200 k-points, light settings) on 4 vCPUs (Intel Xeon), summing to 2.4 min.", "r²SCAN single point, 3 runs (10 atoms, spin-polarised): from 20 s (288 k-points, light settings) to 60 s (525 k-points) on 16 vCPUs (Intel Xeon), summing to 2.0 min.", "r²SCAN relaxation (5 atoms, 512 k-points, spin-polarised, 6 steps): 32 s on 4 vCPUs (Intel Xeon).", "r²SCAN relaxation (10 atoms, 240 k-points, spin-polarised, 5 steps): 27 s on 16 vCPUs (Intel Xeon).", "r²SCAN single point with band energies (10 atoms, 525 k-points, bands at 314 k-points, spin-polarised): 59 s on 16 vCPUs (Intel Xeon).", "r²SCAN single point with density of states (10 atoms, 108 k-points, 864-point k-mesh for the density of states, spin-polarised): 33 s on 16 vCPUs (Intel Xeon).", "r²SCAN+SOC single point with density of states (10 atoms, 108 k-points, 864-point k-mesh for the density of states): 90 s on 16 vCPUs (Intel Xeon).", "Together these used 1.7 vCPU-hours."]}}